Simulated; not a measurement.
{"about": "The threshold displacement energy is the least kinetic energy that one atom of a crystal has to be given for a defect to be left behind. It decides which ions and electrons damage the crystal in plasma etching, ion implantation and electron microscopy, and it depends strongly on the direction of the kick.", "case": "N off the threefold axes, bonded to 3 Si, in Si3N4 (β-Si₃N₄ structure), kicked in one direction (random direction 3, along [0.1 −0.05 −0.05 1], 38° from pointing at a bonded neighbour)", "series": ["Displacing N off the threefold axes, bonded to 3 Si, in Si3N4 (β-Si₃N₄ structure), as the kick's direction (indexed in hexagonal axes) changes", "Displacing an atom X off the threefold axes, bonded to 3 A, in crystals A3X4 of the β-Si₃N₄ structure, with the kick's direction fixed (random direction 3, along [0.1 −0.05 −0.05 1], 38° from pointing at a bonded neighbour), as the crystal changes"], "method": "Born–Oppenheimer molecular dynamics in r²SCAN, in VASP (plane waves to 400 eV, the PAW files Si_GW, N_GW_new, the Γ point alone, no spin, and Gaussian smearing of 0.1 eV), in a cell of 182 atoms at the lattice constants of r²SCAN. One atom of the relaxed crystal is given the kick, and our own velocity Verlet integrator moves the atoms on VASP's forces. Friction on the half of the atoms that lie farthest from the kick stands in for the rest of the crystal. A trajectory ends once every atom is back on a site of its own element, though not necessarily its first one, or once the damage has stopped changing. What is left is then relaxed, and counts as damage if an atom is still out of place and the cell lies over 0.5 eV above the perfect one. The kick is raised in strides of 20%, or more while no atom gets far, and the first stride that leaves damage is halved. Where an atom first went over 1.8 bonds and came back, at under two thirds of the threshold, the kicks 9.5% on either side are tried too.", "limits": "The nuclei are classical and start at rest, with no thermal or zero-point motion, which would blur the threshold. The electrons stay in their lowest state without spin, so excited states and doping play no part. The cell as a whole is neutral, though a vacancy and an interstitial in it can take opposite charges. Damage counts as lasting if it's still there at the end, however small the barrier to its healing, so much of it may not survive at room temperature. A stronger kick doesn't always leave more damage, and a narrow window of damage can be missed between the kicks that were tried, or below them.", "tests_of_the_method": "The cell's size, the friction and the rules for ending a trajectory were tested without DFT, on 180 thresholds in eight classical models of Si, diamond, SiC, GaN, CdTe, quartz and MgO, against longer runs in cells of about 4,000 atoms with no friction, and with the damage relaxed in both. Of the thresholds for any damage, 60% were the same and 86% within 20%, but 8% differed by over a factor of 1.5, and those for a vacancy and an interstitial did about as well. In the same models a search in steps of 9.5% found a lower window of damage in a tenth of the cases, a median 30% lower. The PAW files' errors at short range are from two free atoms' energy in r²SCAN, in VASP at 400 eV, less that with all electrons, in PySCF. Of 24 relaxed vacancy–interstitial pairs that were drawn at random (in Al2O3, AlN, GaAs, Ge, MgO, Si3N4, SiC, SiGe, SiO2), and run for 0.5 ps at about 250 K, 24 lasted. ", "lab_check": "In crystals of this sort these thresholds haven't been checked against measurements. In oxides, the same method's least thresholds for O came out 60% and 72% under two measured ones.", "crystal_in_r²SCAN": {"name": "Si3N4 (β-Si₃N₄ structure)", "axes_in_which_directions_are_indexed_Å": {"a": [7.602, 0.0, 0.0], "b": [-3.801, 6.584, 0.0], "c": [0.0, 0.0, 2.905]}, "volume_per_atom_Å³": 10.39, "masses_Da": {"Si": 28.08, "N": 14.01}, "shortest_distance_between_the_supercell's_images_Å": 13.2, "the_struck_atom's_bonds_Å": {"Si": [1.73, 1.74, 1.74]}, "the_struck_atom's_Bader_charge": -2.31, "mean_Bader_charges": {"Si": 3.08, "N": -2.31}}, "direction": {"name": "random direction 3, along [0.1 −0.05 −0.05 1], 38° from pointing at a bonded neighbour", "unit_vector": [0.373, 0.004, 0.928], "atoms_near_its_line": [{"element": "Si", "ahead_Å": 1.36, "aside_Å": 1.08}, {"element": "N", "ahead_Å": 2.7, "aside_Å": 1.08}]}, "threshold_displacement_energy_in_r²SCAN": {"for_any_lasting_damage": {"eV": 19.7, "between_eV": [18.8, 20.6]}, "for_a_vacancy_and_an_interstitial": {"eV": 19.7, "between_eV": [18.8, 20.6]}, "about": "Each is the middle of the two kicks that it lies between. The second needs an empty site: one that is left over when as many sites as possible are each given an atom of their own, within 0.8 of their shortest bond, or 0.65 for an atom of another element that has a nearer site. The second is usually sought up to three times the first, or 153 eV. The first also counts switched bonds and swapped atoms, if they cost over 0.5 eV. Either counts damage among any of the crystal's elements, and not only the struck one."}, "kicks_tried_in_r²SCAN": [{"kick_eV": 11.9, "outcome": "no damage: the crystal healed", "farthest_move_of_the_struck_atom_Å": 1.36, "most_kinetic_energy_of_another_atom_eV": 1.8, "fs": 74, "steps": 39, "drift_in_energy_as_percent_of_the_kick": 1.0}, {"kick_eV": 14.3, "outcome": "no damage: the crystal healed", "farthest_move_of_the_struck_atom_Å": 1.57, "most_kinetic_energy_of_another_atom_eV": 2.1, "fs": 68, "steps": 38, "drift_in_energy_as_percent_of_the_kick": 0.5}, {"kick_eV": 17.2, "outcome": "no damage: the crystal healed", "farthest_move_of_the_struck_atom_Å": 1.85, "most_kinetic_energy_of_another_atom_eV": 2.4, "fs": 82, "steps": 45, "drift_in_energy_as_percent_of_the_kick": 0.8}, {"kick_eV": 18.8, "outcome": "no damage: the crystal healed", "farthest_move_of_the_struck_atom_Å": 2.04, "most_kinetic_energy_of_another_atom_eV": 2.6, "fs": 93, "steps": 57, "drift_in_energy_as_percent_of_the_kick": 0.7}, {"kick_eV": 20.6, "outcome": "damage (empty sites: 1 N; atoms between sites or sharing one: 2 N)", "farthest_move_of_the_struck_atom_Å": 4.11, "most_kinetic_energy_of_another_atom_eV": 2.7, "stored_energy_eV": 10.96, "fs": 349, "steps": 115, "drift_in_energy_as_percent_of_the_kick": 1.2}], "course_of_the_weakest_damaging_kick_in_r²SCAN": {"kick_eV": 20.6, "columns": ["fs", "the struck atom's distance from its site, Å", "its kinetic energy, eV", "the cell's potential energy, eV"], "rows": [[2.72, 0.45, 17.2, 3.36], [3.45, 0.56, 15.33, 5.14], [5.06, 0.77, 11.69, 8.09], [7.81, 1.07, 10.18, 7.57], [11.77, 1.45, 7.4, 10.14], [18.28, 1.92, 3.0, 14.72], [27.45, 2.26, 0.8, 15.41], [40.28, 2.44, 0.2, 17.85], [57.82, 2.61, 0.45, 17.01], [89.27, 2.97, 0.33, 16.22], [131.37, 3.46, 0.01, 14.75], [194.53, 3.9, 0.13, 14.33], [292.77, 3.65, 0.08, 13.55]], "highest_potential_energy": {"eV": 17.86, "as_percent_of_the_kick": 87, "fs": 43.8, "the_struck_atom's_distance_from_its_site_Å": 2.47}, "most_kinetic_energy_of_another_atom": {"element": "Si", "eV": 2.73, "fs": 8.8}, "closest_approaches_Å": {"N–N": 1.35, "N–Si": 1.32, "Si–Si": 2.54}, "error_of_the_PAW_files_for_two_free_atoms_that_close_as_percent_of_the_kick": {"N–N": 0.2, "N–Si": 0.1}}, "what_it_leaves_in_r²SCAN": {"kick_eV": 20.6, "the_struck_atom_ends": "sharing a site of N with an atom of N, 3.7 Å from its start", "empty_sites": [{"element": "N", "from_the_struck_atom's_site_Å": 0.0}], "atoms_out_of_place": 2, "those_atoms": [{"atom": "the struck N (number 8)", "moved_Å": 3.68, "nearest_site": "N", "from_that_site_Å": 0.57, "from_the_nearest_empty_site_or_its_periodic_image_Å": 3.68, "shares_that_site_with_number": 132, "neighbours_Å": [["N", 1.43], ["Si", 1.65], ["Si", 1.68]]}, {"atom": "another N (number 132)", "moved_Å": 0.95, "nearest_site": "N", "from_that_site_Å": 0.95, "from_the_nearest_empty_site_or_its_periodic_image_Å": 4.26, "shares_that_site_with_number": 8, "neighbours_Å": [["N", 1.43], ["Si", 1.62], ["Si", 1.77]]}], "atoms_that_took_a_like_atom's_site": 0, "stored_energy_eV": 10.96, "stored_as_percent_of_the_kick": 53}, "energies_by_method": {"about": "Single points in VASP, without spin, on the r²SCAN structures from the kick of 20.6 eV, each less the perfect cell's energy in the same method. They show how far the methods agree on the energies behind the threshold, and aren't thresholds themselves.", "potential_energy_of_its_highest_frame": {"r²SCAN": {"eV": 17.86}, "PBEsol": {"eV": 16.22, "percent_over_r²SCAN": -9.2}, "RPBE": {"eV": 16.44, "percent_over_r²SCAN": -7.9}, "HSE06": {"eV": 18.12, "percent_over_r²SCAN": 1.5}, "with_other_settings": {"r²SCAN on four k-points": {"eV": 17.86, "percent_over_r²SCAN": -0.1}, "r²SCAN at 900 eV, with the PAW files Si_GW, N_h_GW": {"eV": 17.9, "percent_over_r²SCAN": 0.2}}, "the_methods_agree_on_its_sign": true}, "energy_stored_in_the_relaxed_damage": {"r²SCAN": {"eV": 10.96}, "PBEsol": {"eV": 10.22, "percent_over_r²SCAN": -6.7}, "RPBE": {"eV": 10.5, "percent_over_r²SCAN": -4.1}, "HSE06": {"eV": 10.9, "percent_over_r²SCAN": -0.5}, "with_other_settings": {"r²SCAN on four k-points": {"eV": 10.97, "percent_over_r²SCAN": 0.1}, "r²SCAN at 900 eV, with the PAW files Si_GW, N_h_GW": {"eV": 10.96, "percent_over_r²SCAN": 0.1}}, "the_methods_agree_on_its_sign": true}, "spin": "In r²SCAN, a start from parallel moments on the atoms around the damage finds no lower state with spin."}, "projectiles_from_r²SCAN's_threshold_for_any_damage": {"about": "The least energy with which each could hand a free atom of this element 19.7 eV, in one head-on collision. These aren't a real ion's thresholds: it loses energy on its way in and pushes on several atoms at once, but in a compound can hand on more by way of another element's atom.", "ions_eV": {"H": 78.6, "He": 28.5, "B": 20.0, "F": 20.2, "Ar": 25.6, "As": 37.1, "Xe": 56.5}, "electron_keV": 113.0}, "structures": {"about": "Lengths are in Å, positions are Cartesian, and atoms are counted from 0.", "primitive_cell": {"symbols": ["Si", "Si", "Si", "Si", "Si", "Si", "N", "N", "N", "N", "N", "N", "N", "N"], "cell": [[7.6021, 0.0, 0.0], [-3.8011, 6.5836, 0.0], [0.0, 0.0, 2.9051]], "positions": [[-1.592, 5.0628, 2.1788], [5.3931, 1.5208, 0.7263], [3.5885, 3.9102, 0.7263], [0.2125, 2.6735, 2.1788], [1.3795, 5.431, 2.1788], [2.4215, 1.1527, 0.7263], [0.0, 4.3891, 2.1788], [3.8011, 2.1945, 0.7263], [2.3935, 0.2036, 2.1788], [1.4075, 6.38, 0.7263], [-2.428, 4.6126, 0.7263], [6.229, 1.9711, 2.1788], [2.7806, 4.409, 2.1788], [1.0204, 2.1746, 0.7263]]}, "struck_atom_of_the_primitive_cell": 8, "supercell_in_primitive_vectors": [[2, 1, 0], [1, -1, 1], [1, 0, -4]], "struck_atom_of_the_supercell": {"number": 8, "starts_at": [2.394, 0.204, 2.179]}, "supercell_after_the_kick_of_20.6_eV": {"symbols": ["Si", "Si", "Si", "Si", "Si", "Si", "N", "N", "N", "N", "N", "N", "N", "N", "Si", "Si", "Si", "Si", "Si", "Si", "N", "N", "N", "N", "N", "N", "N", "N", "Si", "Si", "Si", "Si", "Si", "Si", "N", "N", "N", "N", "N", "N", "N", "N", "Si", "Si", "Si", "Si", "Si", "Si", "N", "N", "N", "N", "N", "N", "N", "N", "Si", "Si", "Si", "Si", "Si", "Si", "N", "N", "N", "N", "N", "N", "N", "N", "Si", "Si", "Si", "Si", "Si", "Si", "N", "N", "N", "N", "N", "N", "N", "N", "Si", "Si", "Si", "Si", "Si", "Si", "N", "N", "N", "N", "N", "N", "N", "N", "Si", "Si", "Si", "Si", "Si", "Si", "N", "N", "N", "N", "N", "N", "N", "N", "Si", "Si", "Si", "Si", "Si", "Si", "N", "N", "N", "N", "N", "N", "N", "N", "Si", "Si", "Si", "Si", "Si", "Si", "N", "N", "N", "N", "N", "N", "N", "N", "Si", "Si", "Si", "Si", "Si", "Si", "N", "N", "N", "N", "N", "N", "N", "N", "Si", "Si", "Si", "Si", "Si", "Si", "N", "N", "N", "N", "N", "N", "N", "N", "Si", "Si", "Si", "Si", "Si", "Si", "N", "N", "N", "N", "N", "N", "N", "N"], "cell": [[11.4032, 6.5836, 0.0], [11.4032, -6.5836, 2.9051], [7.6021, 0.0, -11.6204]], "positions": [[-1.61, 5.07, 2.17], [5.4, 1.53, 0.72], [3.58, 3.92, 0.73], [0.18, 2.69, 2.16], [1.34, 5.42, 2.17], [2.42, 1.15, 0.75], [-0.04, 4.38, 2.15], [3.8, 2.19, 0.75], [3.82, -1.63, 5.04], [1.29, 6.3, 0.67], [-2.43, 4.62, 0.71], [6.23, 2.05, 2.15], [2.76, 4.43, 2.17], [1.01, 2.14, 0.73], [5.99, 5.07, -6.53], [13.03, 1.59, -8.0], [11.18, 3.94, -7.99], [7.8, 2.66, -6.52], [8.94, 5.38, -6.51], [9.99, 1.22, -7.96], [7.56, 4.36, -6.51], [11.4, 2.2, -8.02], [9.79, 0.33, -6.54], [8.88, 6.3, -7.94], [5.17, 4.62, -7.99], [13.83, 2.05, -6.54], [10.37, 4.4, -6.53], [8.6, 2.22, -8.03], [5.99, 5.08, -3.63], [13.02, 1.58, -5.07], [11.19, 3.92, -5.08], [7.8, 2.69, -3.61], [8.98, 5.43, -3.62], [10.0, 1.2, -5.08], [7.58, 4.4, -3.61], [11.41, 2.21, -5.09], [10.03, 0.23, -3.63], [8.99, 6.36, -5.08], [5.16, 4.62, -5.08], [13.83, 2.04, -3.6], [10.38, 4.41, -3.62], [8.62, 2.23, -5.06], [6.01, 5.05, -0.73], [13.0, 1.53, -2.17], [11.2, 3.92, -2.18], [7.82, 2.67, -0.72], [8.98, 5.42, -0.73], [10.03, 1.16, -2.18], [7.6, 4.38, -0.72], [11.41, 2.21, -2.17], [10.01, 0.21, -0.73], [9.01, 6.37, -2.17], [5.16, 4.61, -2.18], [13.84, 1.97, -0.71], [10.39, 4.41, -0.72], [8.62, 2.18, -2.17], [6.01, 5.05, 2.18], [13.01, 1.5, 0.74], [11.18, 3.91, 0.73], [7.84, 2.68, 2.17], [8.98, 5.42, 2.18], [10.04, 1.15, 0.72], [7.6, 4.39, 2.18], [11.42, 2.19, 0.73], [10.0, 0.2, 2.18], [9.01, 6.37, 0.73], [5.16, 4.62, 0.72], [13.83, 1.96, 2.2], [10.35, 4.37, 2.16], [8.63, 2.17, 0.72], [13.62, 5.06, -6.53], [20.58, 1.42, -8.0], [18.78, 3.93, -8.0], [15.44, 2.69, -6.53], [16.59, 5.43, -6.53], [17.64, 1.16, -7.99], [15.21, 4.4, -6.53], [19.04, 2.21, -7.98], [17.58, 0.21, -6.54], [16.63, 6.37, -7.99], [12.77, 4.62, -7.99], [21.47, 1.42, -6.53], [17.97, 4.38, -6.54], [16.23, 2.17, -7.99], [13.61, 5.07, -3.63], [20.58, 1.41, -5.08], [18.8, 3.91, -5.08], [15.43, 2.7, -3.62], [16.59, 5.43, -3.63], [17.63, 1.16, -5.08], [15.2, 4.41, -3.62], [19.03, 2.19, -5.1], [17.58, 0.21, -3.63], [16.63, 6.37, -5.08], [12.77, 4.63, -5.08], [21.43, 1.93, -3.65], [17.96, 4.37, -3.62], [16.22, 2.18, -5.07], [13.62, 5.07, -0.73], [20.6, 1.5, -2.19], [18.8, 3.91, -2.19], [15.42, 2.68, -0.7], [16.59, 5.43, -0.72], [17.62, 1.16, -2.18], [15.21, 4.4, -0.7], [19.01, 2.19, -2.18], [17.57, 0.22, -0.72], [16.62, 6.38, -2.17], [12.78, 4.63, -2.17], [21.43, 1.96, -0.74], [17.99, 4.41, -0.73], [16.22, 2.19, -2.16], [13.61, 5.05, 2.19], [20.59, 1.51, 0.71], [18.8, 3.9, 0.72], [15.41, 2.68, 2.24], [16.64, 5.46, 2.2], [17.62, 1.16, 0.73], [15.22, 4.44, 2.22], [19.01, 2.19, 0.72], [17.64, 0.18, 2.16], [16.62, 6.39, 0.73], [12.77, 4.66, 0.74], [21.43, 1.94, 2.17], [17.98, 4.38, 2.17], [16.22, 2.2, 0.76], [21.16, 5.13, -6.54], [28.21, 1.5, -8.0], [26.4, 3.89, -8.0], [22.95, 2.27, -6.54], [24.35, 5.57, -6.54], [25.27, 1.11, -8.0], [22.18, 3.69, -6.62], [26.63, 2.18, -8.0], [25.24, 0.18, -6.54], [24.41, 6.47, -8.03], [20.26, 4.84, -8.05], [29.03, 1.95, -6.54], [25.61, 4.4, -6.54], [23.86, 2.07, -8.0], [21.21, 5.1, -3.66], [28.21, 1.5, -5.09], [26.4, 3.89, -5.08], [23.01, 2.67, -3.68], [24.2, 5.44, -3.66], [25.27, 1.12, -5.08], [22.81, 4.4, -3.7], [26.63, 2.18, -5.09], [25.24, 0.18, -3.62], [24.4, 6.46, -5.06], [20.28, 4.76, -5.06], [29.04, 1.94, -3.63], [25.58, 4.38, -3.64], [23.85, 2.08, -5.08], [21.21, 5.07, -0.74], [28.2, 1.51, -2.17], [26.39, 3.9, -2.18], [23.02, 2.67, -0.75], [24.19, 5.43, -0.75], [25.22, 1.15, -2.18], [22.81, 4.39, -0.75], [26.61, 2.19, -2.18], [25.2, 0.21, -0.73], [24.24, 6.38, -2.19], [20.38, 4.63, -2.2], [29.03, 1.97, -0.72], [25.58, 4.39, -0.73], [23.82, 2.18, -2.21], [21.21, 5.06, 2.17], [28.2, 1.52, 0.73], [26.39, 3.9, 0.72], [23.01, 2.64, 2.16], [24.15, 5.38, 2.14], [25.23, 1.16, 0.72], [22.78, 4.34, 2.14], [26.61, 2.19, 0.73], [25.21, 0.21, 2.19], [24.21, 6.36, 0.71], [20.37, 4.62, 0.71], [29.03, 1.97, 2.18], [25.57, 4.38, 2.17], [23.82, 2.16, 0.71]]}}, "run_times": ["r²SCAN relaxation of the crystal's own cell in VASP (14 atoms): 129 s on 16 vCPUs (Intel Xeon).", "r²SCAN relaxation in VASP (182 atoms): 429 s on 32 vCPUs (AMD EPYC).", "a leg of a r²SCAN trajectory in VASP, 10 runs (182 atoms): 318 to 3,769 s each on 32 vCPUs (AMD EPYC, Intel Xeon).", "r²SCAN relaxation after a trajectory, in VASP (182 atoms): 514 s on 32 vCPUs (AMD EPYC).", "single points in VASP (r²SCAN, PBEsol, RPBE), 3 runs (182 atoms): 274 to 4,350 s each on 32 vCPUs (AMD EPYC).", "single point in VASP (r²SCAN), 7 runs (182 atoms): 186 to 815 s each on 32 vCPUs (AMD EPYC, Intel Xeon).", "single points in VASP (r²SCAN, HSE06), 3 runs (182 atoms): 736 to 1,336 s each on 32 vCPUs (AMD EPYC).", "r²SCAN single point in VASP, with Bader's charges by critic2 (182 atoms): 214 s on 32 vCPUs (AMD EPYC)."]}